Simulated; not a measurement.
{"formula": "Sr3In2Bi3", "space_group": "Cmcm", "property": "Bader charges", "method": {"name": "r²SCAN+rVV10, with Bader's analysis of the density", "program": "our DFT code", "known_error": "In our tests on over 100 crystals, our DFT code's and VASP's mean charges of an element differed by 0.01 e in the median, and by about 0.3 e at most, in perchlorates, where our DFT code's match a calculation with all the electrons."}, "notes": ["Sites are numbered by element in the order of the structure's list, and are given only where an element's atoms differ by 0.05 e or more.", "A Bader charge is not an oxidation state: in a salt it's usually smaller, and in an alloy it also counts how the atoms share the space.", "Our own script averages the atoms' charges, and gives any maximum of the density on a bond between two like atoms of a non-metal or metalloid to those atoms.", "Electrons between the atoms, as in an electride, count as an atom's unless the density has a maximum there.", "The values leave out spin–orbit coupling."], "structure": {"cell": {"a": 4.829, "b": 12.981, "c": 17.204}, "sites": [["Sr", "4c", 0, 0.1827, 0.25], ["Sr", "8f", 0, 0.4577, 0.1146], ["In", "8f", 0, 0.2673, 0.6131], ["Bi", "4c", 0, 0.915, 0.25], ["Bi", "8f", 0, 0.1209, 0.0288]], "relaxed_in": "r²SCAN+rVV10", "starting_structure": "a calculated one from the Alexandria database"}, "values": {"mean_charges_e": {"Sr": 1.35, "In": -0.32, "Bi": -1.14}, "charges_of_unlike_sites_e": {"Bi1": -1.61, "Bi2": -0.9}, "mean_basin_volumes_Å3": {"Sr": 22.1, "In": 34.4, "Bi": 44.8}}, "ground_state": {"method": "r²SCAN+rVV10", "program": "our DFT code", "energy_above_hull_meV_per_atom": 123, "magnetic_order": "none"}, "run_times": {"this_property": ["Our DFT code, r²SCAN+rVV10 single point with Bader charges (16 atoms, 160 k-points): 31 s on 16 vCPUs (Intel Xeon)."]}}